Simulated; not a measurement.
{"formula": "Na2Pb3PuS6", "space_group": "C2/m", "property": "band gap", "method": {"name": "HSE06, without phonons or spin–orbit coupling", "program": "dft", "known_error": "We have no test on such magnets, and in our tests on four magnetic dioxides of actinides HSE06 missed the measured gap by 0.3 eV on average."}, "notes": ["Whether the gap is direct is judged in the zone of the magnetic cell, which is twice as large as the crystal's primitive cell and folds its bands.", "Spin–orbit coupling, which is left out, splits a partly filled f shell, and may change this gap markedly.", "The remaining notes are on the crystal's structure and ground state.", "A partly filled 5f shell has several states in r²SCAN, and a calculation can end in one that is up to 0.1 eV per atom above the lowest, with another gap and another ranking of the magnetic orders.", "r²SCAN puts the filled 5f levels of plutonium too high and the empty ones too low, so the real gap may be much wider than r²SCAN's.", "r²SCAN+rVV10 can choose the wrong magnetic order, or give one to a crystal that really has none."], "caution": "The crystal's structure or ground state is in some doubt; see the notes after the results.", "structure": {"cell": {"a": 7.119, "b": 12.178, "c": 7.123, "beta": 108.63}, "sites": [["Na", "4g", 0, 0.167, 0], ["Pb", "2c", 0, 0, 0.5], ["Pb", "4h", 0, 0.333, 0.5], ["Pu", "2b", 0, 0.5, 0], ["S", "4i", 0.2682, 0, 0.2451], ["S", "8j", 0.234, 0.3449, 0.2278]], "relaxed_in": "r²SCAN+rVV10", "starting_structure": "a calculated one from the Alexandria database"}, "values": {"band_gap_eV": 1.24, "gap_type": "indirect", "least_direct_gap_eV": 1.39, "band_gap_with_spin_orbit_eV": null}, "ground_state": {"method": "r²SCAN+rVV10", "program": "dft", "energy_above_hull_meV_per_atom": 10, "band_gap_eV": 0.58, "band_gap_with_spin_orbit_eV": 0.46, "magnetic_order": "antiferromagnetic"}, "notes_on_the_results": {"notes": ["HSE06 with spin–orbit coupling isn't set up here for magnets. The change that the coupling makes in r²SCAN+rVV10 would leave a gap of 1.12 eV, but what it does to this partly filled shell there needn't hold in HSE06.", "The remaining notes are on the crystal's structure and ground state.", "The ground state's moments on plutonium are the spins alone, without the orbital moments that spin–orbit coupling brings. The real moments on plutonium, and their order, may be quite different, or they may vanish."]}, "run_times": {"this_property": ["HSE06 single point with band energies (24 atoms, 12 k-points, bands at 5 k-points, spin-polarised): 17 min on 16 vCPUs (Intel Xeon).", "HSE06 single point with band energies (24 atoms, 12 k-points, bands at 5 k-points, spin-polarised): 15 min on 32 vCPUs (Intel Xeon).", "PBEsol+U single point, 3 runs (24 atoms, 4 k-points, spin-polarised): 17 to 93 s each on 4 vCPUs (Intel Xeon), summing to 2.7 min.", "PBEsol+U search for the lowest filling of the orbitals (24 atoms, 4 k-points, spin-polarised, light settings): 5.5 min on 4 vCPUs (Intel Xeon).", "Together these used 13 vCPU-hours."]}}